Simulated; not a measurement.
{"formula": "CoIrSb2", "space_group": "P-3m1", "property": "Bader charges", "method": {"name": "r²SCAN, with Bader's analysis of the density", "program": "our DFT code", "known_error": "In our tests on over 100 crystals, our DFT code's and VASP's mean charges of an element differed by 0.01 e in the median, and by about 0.3 e at most, in perchlorates, where our DFT code's match a calculation with all the electrons."}, "notes": ["A Bader charge is not an oxidation state: in a salt it's usually smaller, and in an alloy it also counts how the atoms share the space.", "Our own script averages the atoms' charges, and gives any maximum of the density on a bond between two like atoms of a non-metal or metalloid to those atoms.", "Electrons between the atoms, as in an electride, count as an atom's unless the density has a maximum there.", "The values leave out spin–orbit coupling.", "The remaining notes are on the crystal's structure and ground state.", "r²SCAN puts the magnetic metals Cr, Fe and Co too low in energy beside many of their compounds, so one that has been made can seem unstable, most of all where that element is among its competing phases."], "caution": "The crystal's structure or ground state is in some doubt; see the notes after the results.", "values": {"mean_charges_e": {"Co": -0.04, "Ir": -0.85, "Sb": 0.44}, "mean_basin_volumes_Å3": {"Co": 12.3, "Ir": 20.4, "Sb": 19.9}}, "structure": {"cell": {"a": 3.964, "c": 5.335}, "sites": [["Co", "1a", 0, 0, 0], ["Ir", "1b", 0, 0, 0.5], ["Sb", "2d", "1/3", "2/3", 0.2368]], "relaxed_in": "r²SCAN", "starting_structure": "a calculated one from the Alexandria database"}, "ground_state": {"method": "r²SCAN", "program": "our DFT code", "energy_above_hull_meV_per_atom": 179, "magnetic_order": "antiferromagnetic"}, "notes_on_the_results": {"notes": ["The remaining notes are on the crystal's structure and ground state.", "Only some starts reach its moments, and DFT often gives such a metal moments that the real one lacks, so this one's may not be real."]}, "run_times": {"this_property": ["Our DFT code, r²SCAN single point with Bader charges (8 atoms, 1,944 k-points, spin-polarised): 2.2 min on 16 vCPUs (Intel Xeon)."]}}